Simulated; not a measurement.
{"material": "amorphous SiO₂/largely crystalline HfO₂ with an oxide layer of 75% Ag and 25% Be", "family": "dipole layers between amorphous silica and largely crystalline hafnia", "design": {"dopant": "Be", "codopant": "Ag", "share": 75}, "added_cations_1e14_per_cm2": {"Ag": 5.44, "Be": 1.81}, "method": "Learned potentials made this structure. NEP89 quenched the two films, and PET-MAD relaxed them, and then, with every mass set to 25 u, melted the middle of the stack at 5000 K, held it at 3200 K for 4.5 ps, cooled it to 1400 K in 9 ps and then to 100 K, and relaxed it. r²SCAN at 500 eV (PAW, Γ point, dipole correction) then relaxed it for up to 12 steps, towards 0.12 eV/Å. Atoms tagged 0 stayed where the potentials put them, and those tagged 2 moved as one body. The undoped stacks' and crystalline oxides' values were calculated beforehand in the DFT code, with the same PAW files. A threshold shift is the vacuum step of a blank, which is the same stack with a layer of HfO₂, less this stack's.", "check_against_measurements": "This method missed its check: for six elements, differences between mean shifts were 0.32 V off, where 0.25 was allowed and predicting no change gives 0.44. That supports a large change's direction, and not its size. The other quantities are unchecked. No measured shift was compared for Ag. No measured shift was compared for Be.", "limits": "There is no silicon channel, gate metal or fixed charge, and the layer was put at the interface by hand. The potentials have no explicit long-range electrostatics. PET-MAD's energies favour large dipoles more than r²SCAN's do, so it probably exaggerates differences between layers. The slab's free faces can set its gap. The melt's height is fixed by an assumed volume for each oxide, which the added thickness mostly repeats.", "note": "This is one small glass. Its step scatters from glass to glass by 0.6 to 1.2 V, depending on the layer, so only the mean of many is a prediction. A state's shares are as the DFT code divides it among the atoms, and another division would give other shares.", "zero_of_the_shifts": "The blank only adds HfO₂ to HfO₂, which should shift nothing, yet its vacuum step lies 0.26 ± 0.05 V from that of the stack with no layer, for an unknown cause. So the zero of these shifts is unsure by about that much, and those from the blank were mostly more negative than the measured ones.", "threshold_shift_of_all_cells_V": {"mean": -0.872, "standard_error": 0.078, "cells": 122, "mean_from_the_stack_with_no_layer": -0.612}, "r2SCAN": {"vacuum_step_hafnia_less_silica_eV": -0.388, "slab_gap_eV": 1.963, "highest_filled_state_shares": {"O": 0.46, "Si": 0.0, "Hf": 0.03, "Be": 0.0, "Ag": 0.51}, "lowest_empty_state_shares": {"O": 0.42, "Si": 0.06, "Hf": 0.01, "Be": 0.01, "Ag": 0.51}, "threshold_shift_V": -1.556, "largest_force_left_eV_per_angstrom": 0.078, "dopants": {"Ag": {"effective_coordination_number": 2.95, "oxygen_bond_angstrom": 2.302, "share_of_its_oxygens_on_Si": 0.53, "share_of_its_oxygens_on_Hf": 0.6}, "Be": {"effective_coordination_number": 2.99, "oxygen_bond_angstrom": 1.57, "share_of_its_oxygens_on_Si": 0.6, "share_of_its_oxygens_on_Hf": 0.4}}, "Si_O_Si_bridges": 44, "oxygens_on_one_Si": 8, "O_O_bonds": 0}, "structure_from_the_learned_potentials": {"cell_angstrom": [10.5, 10.5, 29.0], "elements": "O O O O O Si Si O Si Si Si Si O O O O O O Si O O O Si O Si Si O Si Si O O O O O O Si O O O O Si O O O O Si Si Si O O O Si Si Si O O O O O O O Si O O O Si O O Si Si O O Hf Hf O Hf Hf O Hf O O O O O Hf O O O O Hf O O Hf Hf Hf Hf Hf O Hf O O Hf Hf O O O O O O O O Hf O O Hf O Hf O O O O O Hf O O Hf O O O O O Hf O O O O Hf O Hf O O O Hf O Be O Ag Ag Ag Ag Ag Be O O O O Ag", "tags": "1110001010101101001111000100110001011100111010110101001111011100011100002121211222111211111221211111222121112222222222212111111221222111211212221111111111111", "positions_angstrom": [[9.257, 9.698, 10.805], [1.568, 7.642, 10.374], [9.565, 8.012, 12.858], [3.056, 2.138, 5.613], [9.836, 2.84, 7.906], [6.588, 8.017, 8.862], [9.36, 6.53, 12.215], [6.633, 6.939, 7.658], [2.913, 8.241, 9.715], [5.746, 5.693, 7.17], [4.705, 5.681, 13.745], [9.728, 3.36, 6.351], [10.333, 8.321, 8.719], [3.657, 2.385, 14.339], [7.892, 8.933, 8.708], [1.863, 0.015, 11.791], [4.562, 0.267, 6.78], [6.863, 2.815, 7.846], [6.611, 7.185, 11.846], [2.276, 2.604, 12.016], [5.715, 4.91, 14.678], [6.396, 7.222, 10.244], [1.737, 2.535, 6.446], [1.404, 1.349, 7.523], [3.181, 6.99, 7.026], [0.28, 7.03, 9.607], [0.522, 5.616, 8.855], [4.098, 9.515, 7.647], [8.671, 9.245, 12.264], [2.126, 8.119, 13.008], [2.936, 9.624, 8.798], [5.341, 8.984, 8.536], [10.031, 4.957, 6.476], [10.337, 1.742, 12.332], [1.696, 6.51, 6.625], [1.192, 1.482, 11.516], [3.739, 8.804, 11.027], [1.179, 6.563, 14.884], [3.284, 7.019, 8.66], [5.412, 4.876, 8.532], [2.919, 9.383, 12.362], [0.743, 1.625, 9.966], [5.302, 6.699, 12.604], [1.871, 3.975, 7.215], [3.739, 4.632, 12.903], [6.883, 3.196, 6.251], [0.501, 5.201, 14.342], [2.868, 3.353, 13.339], [3.531, 8.483, 6.524], [1.587, 3.932, 14.266], [0.426, 2.668, 5.491], [2.423, 7.566, 14.518], [5.512, 3.273, 8.646], [0.095, 1.511, 8.478], [9.619, 6.65, 10.64], [7.789, 6.141, 12.313], [10.33, 5.455, 12.897], [9.971, 4.488, 15.349], [6.562, 4.777, 6.121], [8.032, 2.507, 13.425], [3.958, 9.989, 13.406], [9.289, 9.481, 9.185], [9.449, 0.382, 8.38], [4.343, 6.039, 6.446], [8.344, 2.953, 5.643], [9.246, 1.47, 13.497], [5.474, 2.679, 10.138], [7.136, 8.701, 12.178], [0.892, 5.282, 7.316], [4.426, 1.811, 6.404], [4.299, 2.592, 7.827], [5.72, 2.302, 5.556], [7.314, 1.883, 23.079], [0.179, 3.074, 19.358], [2.061, 0.739, 23.499], [0.296, 8.159, 19.293], [3.813, 1.889, 23.079], [5.594, 9.52, 19.685], [0.555, 2.791, 16.115], [2.058, 5.993, 23.507], [0.311, 3.142, 21.5], [9.061, 8.432, 23.448], [9.1, 4.319, 19.8], [2.079, 7.043, 19.758], [3.633, 3.061, 19.393], [5.566, 0.739, 23.502], [9.077, 7.146, 19.417], [2.638, 8.903, 15.41], [0.315, 9.88, 17.903], [8.893, 0.391, 18.362], [7.009, 1.488, 18.233], [0.309, 5.668, 21.692], [3.809, 7.143, 23.076], [2.244, 0.255, 18.193], [9.062, 9.8, 21.97], [5.538, 5.577, 18.167], [7.313, 8.049, 19.239], [5.537, 4.042, 19.816], [7.439, 3.155, 19.346], [6.851, 6.952, 17.602], [9.059, 5.991, 23.509], [0.31, 1.886, 23.08], [5.562, 9.804, 21.974], [5.554, 6.872, 19.757], [5.561, 5.995, 23.506], [2.106, 9.571, 19.837], [7.093, 4.281, 17.758], [1.995, 4.353, 19.87], [7.314, 0.418, 21.681], [5.56, 3.181, 23.454], [9.062, 3.177, 23.462], [2.06, 9.806, 21.97], [2.058, 8.434, 23.442], [0.31, 8.394, 21.49], [7.312, 7.14, 23.079], [0.31, 0.421, 21.684], [9.061, 4.55, 21.987], [7.32, 3.14, 21.5], [5.557, 8.435, 23.448], [3.764, 9.438, 17.867], [3.812, 8.395, 21.49], [1.85, 1.836, 19.358], [2.109, 5.717, 18.226], [0.886, 4.097, 17.625], [9.061, 1.794, 19.789], [5.556, 0.042, 17.825], [3.812, 6.766, 17.825], [7.316, 8.39, 21.492], [3.81, 5.667, 21.693], [4.21, 1.38, 18.526], [3.814, 0.421, 21.686], [5.561, 4.555, 21.984], [2.063, 3.18, 23.454], [7.42, 9.563, 17.72], [10.03, 1.974, 17.559], [3.772, 4.283, 17.855], [0.309, 7.142, 23.076], [9.053, 9.586, 19.845], [3.854, 8.104, 19.411], [9.06, 0.734, 23.5], [0.646, 6.952, 17.682], [7.313, 5.667, 21.693], [2.058, 4.553, 21.983], [3.813, 3.143, 21.497], [3.861, 9.846, 14.935], [3.738, 6.648, 14.627], [6.824, 2.647, 11.717], [7.767, 4.76, 15.236], [0.546, 9.92, 15.506], [4.669, 0.659, 10.507], [6.006, 2.492, 14.474], [3.541, 1.552, 15.618], [4.61, 0.403, 15.866], [2.184, 1.55, 16.405], [10.054, 1.476, 14.9], [8.726, 10.432, 13.321], [9.049, 5.77, 17.499]]}, "structure_after_r2SCAN": {"cell_angstrom": [10.5, 10.5, 29.0], "elements": "O O O O O Si Si O Si Si Si Si O O O O O O Si O O O Si O Si Si O Si Si O O O O O O Si O O O O Si O O O O Si Si Si O O O Si Si Si O O O O O O O Si O O O Si O O Si Si O O Hf Hf O Hf Hf O Hf O O O O O Hf O O O O Hf O O Hf Hf Hf Hf Hf O Hf O O Hf Hf O O O O O O O O Hf O O Hf O Hf O O O O O Hf O O Hf O O O O O Hf O O O O Hf O Hf O O O Hf O Be O Ag Ag Ag Ag Ag Be O O O O Ag", "tags": "1110001010101101001111000100110001011100111010110101001111011100011100002121211222111211111221211111222121112222222222212111111221222111211212221111111111111", "positions_angstrom": [[9.204, 9.732, 10.807], [1.562, 7.623, 10.369], [9.46, 8.057, 12.839], [3.056, 2.138, 5.613], [9.836, 2.84, 7.906], [6.588, 8.017, 8.862], [9.271, 6.585, 12.178], [6.633, 6.939, 7.658], [2.904, 8.246, 9.725], [5.746, 5.693, 7.17], [4.542, 5.759, 13.721], [9.728, 3.36, 6.351], [10.341, 8.343, 8.726], [3.466, 2.502, 14.408], [7.892, 8.933, 8.708], [1.78, 0.061, 11.776], [4.562, 0.267, 6.78], [6.863, 2.815, 7.846], [6.518, 7.217, 11.838], [2.139, 2.658, 12.063], [5.543, 4.95, 14.625], [6.338, 7.224, 10.229], [1.737, 2.535, 6.446], [1.404, 1.349, 7.523], [3.181, 6.99, 7.026], [0.264, 7.035, 9.605], [0.522, 5.616, 8.855], [4.098, 9.515, 7.647], [8.573, 9.294, 12.258], [2.014, 8.166, 12.982], [2.936, 9.624, 8.798], [5.341, 8.984, 8.536], [10.031, 4.957, 6.476], [10.216, 1.752, 12.345], [1.696, 6.51, 6.625], [1.085, 1.523, 11.545], [3.68, 8.862, 11.048], [1.041, 6.631, 14.891], [3.284, 7.019, 8.66], [5.412, 4.876, 8.532], [2.824, 9.437, 12.375], [0.694, 1.667, 9.975], [5.192, 6.735, 12.569], [1.871, 3.975, 7.215], [3.534, 4.729, 12.908], [6.883, 3.196, 6.251], [0.34, 5.285, 14.325], [2.68, 3.448, 13.386], [3.531, 8.483, 6.524], [1.395, 4.013, 14.288], [0.426, 2.668, 5.491], [2.276, 7.647, 14.512], [5.512, 3.273, 8.646], [0.095, 1.511, 8.478], [9.562, 6.697, 10.603], [7.706, 6.182, 12.282], [10.265, 5.527, 12.84], [9.733, 4.624, 15.277], [6.562, 4.777, 6.121], [7.894, 2.554, 13.436], [3.833, 10.054, 13.442], [9.28, 9.49, 9.197], [9.449, 0.382, 8.38], [4.343, 6.039, 6.446], [8.344, 2.953, 5.643], [9.115, 1.519, 13.518], [5.451, 2.668, 10.126], [7.043, 8.74, 12.139], [0.892, 5.282, 7.316], [4.426, 1.811, 6.404], [4.299, 2.592, 7.827], [5.72, 2.302, 5.556], [6.808, 2.191, 23.163], [-0.314, 3.39, 19.429], [1.555, 1.048, 23.583], [-0.215, 8.46, 19.382], [3.307, 2.198, 23.163], [5.091, 9.819, 19.782], [0.201, 2.97, 16.198], [1.552, 6.301, 23.591], [-0.196, 3.451, 21.584], [8.555, 8.741, 23.532], [8.61, 4.624, 19.867], [1.56, 7.344, 19.816], [3.135, 3.368, 19.478], [5.059, 1.048, 23.586], [8.576, 7.451, 19.54], [2.431, 8.991, 15.393], [-0.151, 10.17, 17.998], [8.41, 0.693, 18.438], [6.528, 1.783, 18.338], [-0.198, 5.977, 21.776], [3.302, 7.451, 23.16], [1.775, 0.558, 18.325], [8.555, 10.109, 22.054], [5.038, 5.878, 18.275], [6.818, 8.352, 19.346], [5.04, 4.354, 19.893], [6.947, 3.463, 19.429], [6.355, 7.253, 17.706], [8.552, 6.299, 23.593], [-0.196, 2.194, 23.164], [5.056, 10.112, 22.058], [5.053, 7.176, 19.854], [5.054, 6.304, 23.59], [1.613, 9.867, 19.937], [6.609, 4.583, 17.836], [1.49, 4.671, 19.94], [6.807, 0.726, 21.765], [5.054, 3.49, 23.538], [8.556, 3.486, 23.546], [1.554, 10.115, 22.054], [1.551, 8.742, 23.526], [-0.196, 8.703, 21.574], [6.805, 7.448, 23.163], [-0.196, 0.73, 21.768], [8.554, 4.858, 22.071], [6.814, 3.449, 21.584], [5.051, 8.744, 23.532], [3.263, 9.735, 17.964], [3.305, 8.703, 21.574], [1.362, 2.158, 19.444], [1.601, 6.02, 18.286], [0.448, 4.351, 17.666], [8.587, 2.105, 19.841], [5.088, 0.332, 17.944], [3.313, 7.062, 17.914], [6.809, 8.698, 21.576], [3.304, 5.976, 21.777], [3.729, 1.682, 18.619], [3.308, 0.729, 21.77], [5.055, 4.864, 22.068], [1.556, 3.489, 23.538], [6.935, 9.854, 17.823], [9.58, 2.233, 17.597], [3.278, 4.576, 17.934], [-0.197, 7.45, 23.16], [8.562, 9.899, 19.923], [3.345, 8.398, 19.503], [8.553, 1.043, 23.584], [0.122, 7.251, 17.738], [6.807, 5.975, 21.777], [1.552, 4.862, 22.067], [3.306, 3.451, 21.581], [3.627, 9.978, 14.981], [3.62, 6.762, 14.61], [6.749, 2.688, 11.722], [7.547, 4.829, 15.293], [0.325, 9.952, 15.698], [4.639, 0.661, 10.611], [5.794, 2.557, 14.404], [3.212, 1.708, 15.7], [4.27, 0.564, 15.945], [1.844, 1.763, 16.462], [9.871, 1.561, 14.938], [8.586, 10.486, 13.306], [8.536, 6.126, 17.525]]}, "run_times": ["melt and quench of 2 cells with the learned potential PET-MAD, 64 runs (157 atoms): 2,013 to 5,368 s each on 4 vCPUs (AMD EPYC, Intel Xeon).", "r²SCAN relaxation, 124 runs (157 atoms): 107 to 749 s each on 16 vCPUs (AMD EPYC, Intel Xeon).", "HSE06 single point, 4 runs (157 atoms): 592 to 692 s each on 16 vCPUs (AMD EPYC)."]}